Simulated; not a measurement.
{"formula": "ZnGaAlO4", "space_group": "Imma", "property": "point defect", "of": {"defect": "Al on Ga's site"}, "method": {"name": "r²SCAN supercell at one k-point, searched from several starting structures in PBEsol, corrected for its size, and set against HSE06's band edges", "program": "VASP 6.6.1, with our DFT code for the band edges and the permittivity, and pydefect 0.10.1 for the correction"}, "notes": ["Charges from +2 to −2 were calculated, in a supercell of 84 atoms whose images lie 10.0 Å apart. There, at one mean-value k-point, away from Γ, VASP relaxed 15 defect structures with PBEsol, and then, with r²SCAN, the best at each charge that the defect held. A relaxation stops, often at its first step in the second functional, once it is predicted to gain under 4 meV more in the first or 8 meV in the second, and that gain is counted. One that runs out of steps may have up to 50 meV left. The size correction (after Kumagai and Oba) uses a static permittivity of 9.4 to 9.7 by axis.", "O₂ is taken as no richer than at 1000 K and 1 bar, and all else is at 0 K.", "An electron that might trap itself beside it wasn't sought. Only the nearest neighbours are listed, so longer bonds may be left out. HSE06 often makes so wide a gap too narrow, by a few tenths of an eV or, in the widest, by over 2 eV, so levels may lie further from one edge or both than is given, and one just inside the true gap may be missed. The edges' error also passes into the formation energies of charged states, and of those with a shallow or localised carrier.", "The remaining notes are on the crystal's structure and ground state.", "The gap in r²SCAN is typically 20 to 30% too narrow, by our tests."], "caution": "Some of these results are doubtful; see the notes after them.", "values": {"host_band_gap_eV": 5.1, "stable_charges": [0], "transition_levels": [], "formation_energy_with_fermi_level_at_valence_band_top_eV": {"0": -0.13}, "formation_energy_with_fermi_level_in_mid_gap_eV": -0.13, "growth_for_these_energies": {"favours_the_defect": "most", "chemical_potentials_from_elements_at_0_K_eV": {"Al": -3.13, "Ga": -0.03}, "in_equilibrium_with": ["the phases into which the crystal would decompose, in its place", "solid ZnAl₂O₄ from the Materials Project", "solid ZnGa₂O₄ from the Materials Project"]}}, "structure": {"cell": {"a": 5.76, "b": 5.835, "c": 8.22}, "sites": [["Zn", "4e", 0, 0.25, 0.6266], ["Ga", "4a", 0, 0, 0], ["Al", "4c", 0.25, 0.25, 0.25], ["O", "8h", 0, 0.0309, 0.2414], ["O", "8i", 0.2298, 0.25, 0.0176]], "relaxed_in": "r²SCAN", "starting_structure": "a calculated one from the Alexandria database"}, "ground_state": {"method": "r²SCAN", "program": "our DFT code", "energy_above_hull_meV_per_atom": 8, "magnetic_order": "none"}, "notes_on_the_results": {"notes": ["Its formation energy is below zero at every Fermi level, so either the crystal takes up this defect in bulk, or a competing phase that would limit it isn't listed.", "Aligned by the mean electrostatic potential, HSE06's valence-band top lies 0.88 eV below r²SCAN's, and its conduction-band bottom 0.29 eV above r²SCAN's, whose gap is 3.93 eV with the supercell's settings. Unless it is said below, a deep level stays put while those edges move, so its depth changes by that edge's shift.", "At a charge of 0, it has 6 O at 1.91 Å, where Ga had 6 O at 1.98 Å. At a charge of +1 the defect has the localised hole. 37% of its orbital is on one O, with 9% on one Zn nearby. The O's 2 bonds to Al, of 1.91 Å, lengthen by 0.04 Å, its bond to Zn, of 1.96 Å, hardly changes, and its bond to Ga, of 1.98 Å, lengthens by 0.20 Å.", "These energies put the crystal 8 meV per atom above its competing phases of other formulas, which is within the functional's error, so it is taken as level with them, which narrows the chemical potentials' range or fixes them.", "The following capture's numbers are only for information, and aren't settled, since the energy of one of its two charges isn't. At a charge of +1 the defect can capture an electron from the conduction-band bottom, which frees 4.81 eV. The atoms then move, by 1.3 amu^½ Å in mass-weighted distance, and give 0.68 eV to phonons, so the emission peaks at 4.13 eV. Of that relaxation, 0.32 eV is the correction for the cell's size, mostly for the ions' polarisation beyond it. The motion and its forces are only those within the cell. By the forces that set off that motion, the phonons' mean energy is 65 meV, and so the Huang–Rhys factor is 10. That makes the band 0.50 eV wide at half its height in the cold, and 0.54 eV at 300 K. The two states' parabolas cross 6.2 eV up, which is the classical barrier to capture without light. Any error in HSE06's gap passes into these energies.", "A hole traps itself beside it by 0.29 eV, and in the perfect crystal by 0.31 eV, so the defect hardly binds it, and the energy and levels at a charge of +1 aren't counted.", "These numbers aren't settled, and are only for information. With the Fermi level at the valence-band top, the formation energy came out at −0.42 eV at a charge of +1. A localised carrier's energy is from an orbital of the distorted cell without it, and moves with its band edge from r²SCAN to HSE06. Counted from the valence-band top, the runs put the level (+1/0) at 0.29 eV."], "on_the_method": {"known_error": "This sort of defect wasn't checked systematically, but donors' levels deeper than 0.1 eV were 0.4 eV from measured ones on average, and anion vacancies' 0.6 eV; formation energies were 0.5 eV off for Schottky and Frenkel pairs, nearly all in halides, and a like calculation of neutral oxygen vacancies was 0.8 eV off."}}, "run_times": {"this_property": ["Our DFT code, r²SCAN single point (14 atoms, 4×4×4 k-mesh): 5 s on 4 vCPUs (Intel Xeon 6975P-C).", "Our DFT code, HSE06 single point with band energies (14 atoms, 48 k-points, bands at 2 k-points): 25 s on 16 vCPUs (Intel Xeon).", "Our DFT code, r²SCAN single point with band energies (14 atoms, 5×5×5 k-mesh, bands at 4 k-points): 9 s on 4 vCPUs (Intel Xeon 6975P-C).", "Our DFT code, r²SCAN DFPT Γ-point phonons, permittivity and Born charges with their ground state (14 atoms, 4×4×4 k-mesh, further k-points of its own for the field's response): 63 s on 4 vCPUs (Intel Xeon 6975P-C).", "pydefect, finite-size charge corrections, 16 runs: 2 to 4 s each on 4 vCPUs (AMD EPYC), summing to 40 s.", "Its runs, timed or not, include those on the perfect crystal, and any on an element, but not those behind its hull of competing phases."]}}